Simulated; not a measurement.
{"formula": "La3Mn2N6", "space_group": "I4/mmm", "property": "orbital make-up of the electronic states", "method": {"name": "r²SCAN, with Löwdin's projections of the states", "program": "our DFT code", "known_error": "In our tests on 61 crystals, our DFT code and VASP agreed within 0.05 eV on a centre and 1 point on a share nine times in ten, but another choice of orbitals often changes a share by 10 to 60% of itself, and typically moves a centre by 0.1 eV, or by 0.3 for an early metal's d and 0.7 for a metal's p."}, "notes": ["Our DFT code projects the states on free atoms' orbitals, made orthogonal by Löwdin's method, and our own script averages over energy, so counts and shares are approximate.", "A shell's centre is the mean energy of the middle 80% of its filled states, over all its element's atoms, and its marks are the means around their 10% and 90% points. Its count includes its share of the bonds, so a formally empty shell has one too.", "What a shell has below the lowest energy that is counted, as in the 2s bands of N, O and F, is left out, so its count can be short.", "Energies are from the Fermi level, and states are counted down to −12 eV. A shell may have gaps between its marks, so its centre is a mean and needn't be a level. Weight in a distant band can pull a mark far out, and the centre too.", "Densities of states are of both spins, and are converged to about 5%, except beside narrow peaks and in dips. Those at the Fermi level are averaged over about 0.1 eV, so beside a steep edge they take in its tail.", "The rest of the states lies in shells that aren't named, such as most elements' outer s, or in no orbital, as between the atoms. Most metals' empty p shells aren't projected on, so their neighbours' counts and shares take in part of that weight.", "The d shell of La is wide enough to take in part of the neighbours' states, so its weight in the filled states and at the Fermi level can be too high.", "The f shell of La is empty in the free atom, so its count is mixed in from other states, and its weight in the filled states and at the Fermi level depends much on the projection.", "The remaining notes are on the crystal's structure and ground state.", "r²SCAN can give a metal moments that are too large, or that the real one lacks, and can choose the wrong order."], "structure": {"cell": {"a": 3.858, "c": 20.177}, "sites": [["La", "2a", 0, 0, 0], ["La", "4e", 0, 0, 0.1798], ["Mn", "4e", 0, 0, 0.3951], ["N", "4e", 0, 0, 0.3054], ["N", "8g", 0, 0.5, 0.0868]], "relaxed_in": "r²SCAN", "starting_structure": "a calculated one from the Alexandria database"}, "values": {"filled_shells": {"La 5d": {"electrons_per_atom": 1.4, "centre_eV": -2.72, "lower_mark_eV": -4.6, "upper_mark_eV": -0.8}, "La 4f": {"electrons_per_atom": 0.2, "centre_eV": -1.69, "lower_mark_eV": -4.0, "upper_mark_eV": -0.3}, "Mn 3d": {"electrons_per_atom": 5.1, "centre_eV": -3.21, "lower_mark_eV": -4.9, "upper_mark_eV": -0.6}, "N 2p": {"electrons_per_atom": 4.0, "centre_eV": -2.71, "lower_mark_eV": -4.8, "upper_mark_eV": -0.6}}, "states_at_the_fermi_level_per_eV_per_atom": 0.35, "mean_states_per_eV_per_atom_in_ranges_from_the_fermi_level": {"−1.5 to 0 eV": 0.64, "−0.3 to 0 eV": 0.49, "0 to 0.3 eV": 0.24, "0 to 1.5 eV": 0.16}, "shares_at_the_fermi_level_percent": {"N 2p": 66, "Mn 3d": 21, "La 5d": 6, "La 4f": 4, "the rest": 3}, "states_at_the_fermi_level_per_eV_per_atom_of_its_element": {"La 5d": 0.073, "La 4f": 0.055, "Mn 3d": 0.39, "N 2p": 0.42}}, "ground_state": {"method": "r²SCAN", "program": "our DFT code", "energy_above_hull_meV_per_atom": 36, "magnetic_order": "antiferromagnetic"}, "notes_on_the_results": {"notes": ["Within 1.5 eV of the Fermi level the density of states, per eV and atom and averaged over about 0.1 eV, is highest (0.97) at −0.60 eV. It stays above half of that from −1.48 to −0.33 eV. Within 1.5 eV of the Fermi level it is lowest (0.064) at +0.70 eV."]}, "run_times": {"this_property": ["Our DFT code, r²SCAN single point with density of states (11 atoms, 9×9×9 k-mesh, 17×17×17 k-mesh for the density of states, spin-polarised): 57 s on 16 vCPUs (AMD EPYC)."]}}